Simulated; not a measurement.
{"series": "Ions by the loss of X from In(NEt2)X2, in the gas", "what_changes": "the ligand X", "about": "These values are gathered from the members' own records, and the series may have further members that aren't given here. A pair of members is compared in the methods that have both. The methods disagree on it if two put it in opposite orders, each by more than any stated margin, and it's otherwise too close to tell if one is within that margin. Signs are counted likewise. A percentage is null where the mean size is within the margin. Agreement between methods doesn't show that they're right.", "quantities": [{"quantity": "the threshold at 0 K of dissociative attachment, with the electron on what is lost, in eV", "methods_and_checks": ["A threshold is the least energy that an electron has to bring for the parts at rest, with no barrier or resonance calculated, and a negative one means that the step gives out energy. Single points in PySCF, in a triple-zeta basis with diffuse functions (quadruple zeta for CCSD(T)), on ωB97X-D3(BJ) structures, with a shared spin–orbit shift and, unless the value is vertical, zero-point energy. A member may never have been made. Each ion has the lowest form that any start reached. Other isomers weren't searched for, and may lie lower. Thresholds of attachment aren't checked against measurements."], "members": [{"member": "e⁻ + InH2(NEt2) → InH(NEt2) + H⁻ (X = H)", "ωB97M-V": 2.31, "PBE0-D3(BJ)": 2.31, "r²SCAN-D4": 2.21, "B2GP-PLYP-D3(BJ)": 2.42, "CCSD(T)": 2.32}, {"member": "e⁻ + InMe2(NEt2) → InMe(NEt2) + CH3⁻ (X = Me)", "ωB97M-V": 2.7, "PBE0-D3(BJ)": 2.68, "r²SCAN-D4": 2.53, "B2GP-PLYP-D3(BJ)": 2.69}, {"member": "e⁻ + InCl2(NEt2) → InCl(NEt2) + Cl⁻ (X = Cl)", "ωB97M-V": 0.13, "PBE0-D3(BJ)": 0.06, "r²SCAN-D4": -0.01, "B2GP-PLYP-D3(BJ)": 0.11}], "agreement": {"margin": 0.05, "all methods": {"on_each_member's_sign": {"agree": 2, "disagree": 0, "too_close_to_tell": 1}, "on_each_pair's_order": {"agree": 3, "disagree": 0}}, "PBE0-D3(BJ) against ωB97M-V": {"on_each_member's_sign": {"agree": 3, "disagree": 0}, "on_each_pair's_order": {"agree": 3, "disagree": 0}, "mean_difference": -0.03, "mean_absolute_difference_as_percent_of_the_mean_size": 1.8, "mean_absolute_difference_in_changes_between_members_as_percent_of_their_mean_size": 2.7}, "r²SCAN-D4 against ωB97M-V": {"on_each_member's_sign": {"agree": 2, "disagree": 0, "too_close_to_tell": 1}, "on_each_pair's_order": {"agree": 3, "disagree": 0}, "mean_difference": -0.137, "mean_absolute_difference_as_percent_of_the_mean_size": 8.0, "mean_absolute_difference_in_changes_between_members_as_percent_of_their_mean_size": 2.7}, "B2GP-PLYP-D3(BJ) against ωB97M-V": {"on_each_member's_sign": {"agree": 3, "disagree": 0}, "on_each_pair's_order": {"agree": 3, "disagree": 0}, "mean_difference": 0.0267, "mean_absolute_difference_as_percent_of_the_mean_size": 2.7, "mean_absolute_difference_in_changes_between_members_as_percent_of_their_mean_size": 5.1}}}, {"quantity": "the threshold at 0 K of dissociative ionisation, in eV", "methods_and_checks": ["A threshold is the least energy that an electron has to bring for the parts at rest, with no barrier or resonance calculated, and a negative one means that the step gives out energy. Single points in PySCF, in a triple-zeta basis with diffuse functions (quadruple zeta for CCSD(T)), on ωB97X-D3(BJ) structures, with a shared spin–orbit shift and, unless the value is vertical, zero-point energy. A member may never have been made. Each ion has the lowest form that any start reached. Other isomers weren't searched for, and may lie lower. The check that follows covers only the members that are marked as within it. On 16 measured thresholds of dissociative ionisation (of halomethanes, three hydrides and three carbonyls), ωB97M-V is off by a mean of 0.25 eV (2.1%), which passes the limit of 3% that was set beforehand, as do its trends."], "members": [{"member": "e⁻ + InH2(NEt2) → InH(NEt2)⁺ + H + 2 e⁻ (X = H)", "ωB97M-V": 9.05, "PBE0-D3(BJ)": 8.88, "r²SCAN-D4": 8.93, "B2GP-PLYP-D3(BJ)": 8.9, "CCSD(T)": 9.06}, {"member": "e⁻ + InMe2(NEt2) → InMe(NEt2)⁺ + CH3 + 2 e⁻ (X = Me)", "ωB97M-V": 8.42, "PBE0-D3(BJ)": 8.27, "r²SCAN-D4": 8.12, "B2GP-PLYP-D3(BJ)": 8.29}, {"member": "e⁻ + InCl2(NEt2) → InCl(NEt2)⁺ + Cl + 2 e⁻ (X = Cl)", "note": "In ωB97M-V the form found of InCl(NEt2)⁺ lies 1.28 eV above InCl and NEt2⁺ (rearranged), so it's at best metastable, and a loose complex of those would be lower.", "ωB97M-V": 10.62, "PBE0-D3(BJ)": 10.51, "r²SCAN-D4": 10.55, "B2GP-PLYP-D3(BJ)": 10.54}], "agreement": {"margin": 0.05, "all methods": {"on_each_member's_sign": {"agree": 3, "disagree": 0}, "on_each_pair's_order": {"agree": 3, "disagree": 0}}, "PBE0-D3(BJ) against ωB97M-V": {"on_each_member's_sign": {"agree": 3, "disagree": 0}, "on_each_pair's_order": {"agree": 3, "disagree": 0}, "mean_difference": -0.143, "mean_absolute_difference_as_percent_of_the_mean_size": 1.5, "mean_absolute_difference_in_changes_between_members_as_percent_of_their_mean_size": 2.7}, "r²SCAN-D4 against ωB97M-V": {"on_each_member's_sign": {"agree": 3, "disagree": 0}, "on_each_pair's_order": {"agree": 3, "disagree": 0}, "mean_difference": -0.163, "mean_absolute_difference_as_percent_of_the_mean_size": 1.7, "mean_absolute_difference_in_changes_between_members_as_percent_of_their_mean_size": 10.5}, "B2GP-PLYP-D3(BJ) against ωB97M-V": {"on_each_member's_sign": {"agree": 3, "disagree": 0}, "on_each_pair's_order": {"agree": 3, "disagree": 0}, "mean_difference": -0.12, "mean_absolute_difference_as_percent_of_the_mean_size": 1.3, "mean_absolute_difference_in_changes_between_members_as_percent_of_their_mean_size": 3.2}}}, {"quantity": "the threshold at 0 K of dissociative attachment, with the electron on what remains, in eV", "methods_and_checks": ["A threshold is the least energy that an electron has to bring for the parts at rest, with no barrier or resonance calculated, and a negative one means that the step gives out energy. Single points in PySCF, in a triple-zeta basis with diffuse functions (quadruple zeta for CCSD(T)), on ωB97X-D3(BJ) structures, with a shared spin–orbit shift and, unless the value is vertical, zero-point energy. A member may never have been made. Each ion has the lowest form that any start reached. Other isomers weren't searched for, and may lie lower. Thresholds of attachment aren't checked against measurements."], "members": [{"member": "e⁻ + InH2(NEt2) → InH(NEt2)⁻ + H (X = H)", "ωB97M-V": 1.41, "PBE0-D3(BJ)": 1.31, "r²SCAN-D4": 1.31, "B2GP-PLYP-D3(BJ)": 1.31, "CCSD(T)": 1.34}, {"member": "e⁻ + InMe2(NEt2) → InMe(NEt2)⁻ + CH3 (X = Me)", "ωB97M-V": 1.14, "PBE0-D3(BJ)": 1.09, "r²SCAN-D4": 0.87, "B2GP-PLYP-D3(BJ)": 1.05}, {"member": "e⁻ + InCl2(NEt2) → InCl(NEt2)⁻ + Cl (X = Cl)", "ωB97M-V": 1.25, "PBE0-D3(BJ)": 1.24, "r²SCAN-D4": 1.23, "B2GP-PLYP-D3(BJ)": 1.15}], "agreement": {"margin": 0.05, "all methods": {"on_each_member's_sign": {"agree": 3, "disagree": 0}, "on_each_pair's_order": {"agree": 3, "disagree": 0}}, "PBE0-D3(BJ) against ωB97M-V": {"on_each_member's_sign": {"agree": 3, "disagree": 0}, "on_each_pair's_order": {"agree": 3, "disagree": 0}, "mean_difference": -0.0533, "mean_absolute_difference_as_percent_of_the_mean_size": 4.2, "mean_absolute_difference_in_changes_between_members_as_percent_of_their_mean_size": 33.3}, "r²SCAN-D4 against ωB97M-V": {"on_each_member's_sign": {"agree": 3, "disagree": 0}, "on_each_pair's_order": {"agree": 3, "disagree": 0}, "mean_difference": -0.13, "mean_absolute_difference_as_percent_of_the_mean_size": 10.3, "mean_absolute_difference_in_changes_between_members_as_percent_of_their_mean_size": 92.6}, "B2GP-PLYP-D3(BJ) against ωB97M-V": {"on_each_member's_sign": {"agree": 3, "disagree": 0}, "on_each_pair's_order": {"agree": 3, "disagree": 0}, "mean_difference": -0.0967, "mean_absolute_difference_as_percent_of_the_mean_size": 7.6, "mean_absolute_difference_in_changes_between_members_as_percent_of_their_mean_size": 3.7}}}]}